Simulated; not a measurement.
{"formula": "Sr3B2S6", "space_group": "C2/m", "property": "relaxed structure and formation energy", "method": {"name": "r²SCAN", "program": "dft", "known_error": "On compounds other than oxides and halides in our tests, it missed measured formation enthalpies by 0.06 eV per atom and volumes by 1.6% on average. Its competing phases and elements may have used any of our builds. Put on one zero, their energies agreed within 0.13 meV per atom in nine of ten, but about one magnetic run in fifty ended in another state."}, "notes": ["A learned potential took the relaxation's first steps, and DFT finished it. No distortion of lower symmetry was looked for, except any that an order of spins or orbitals brings, so the crystal may be unstable against one.", "The hull is built from a list of measured and predicted phases of these elements, in the same method. Most of those were relaxed by a learned potential and then loosely by DFT, which in a few left the potential's cell as it was.", "A label such as Sr1 counts that element's sites, in the structure's order.", "The gap in r²SCAN is typically 20 to 30% too narrow, by our tests."], "values": {"formation_energy_eV_per_atom": -1.529, "energy_above_hull_meV_per_atom": 85, "cohesive_energy_eV_per_atom": 4.76, "band_gap_eV": 2.49, "gap_is_direct": false, "least_direct_gap_eV": 2.71, "density_g_per_cm3": 3.0, "volume_Å3_per_atom": 23.96, "magnetic_order": "none", "dimensions_of_bonding": 3, "is_polar": false, "nearest_neighbours_Å": {"B–S": 1.8, "Sr–S": 2.95}, "neighbours": {"Sr1": "8 S (4 at 3.07 and 4 at 3.15 Å) [SrS₈ cube]", "Sr2": "9 S at 2.95 to 3.64 Å", "B": "3 S (2 at 1.80 and 1 at 1.85 Å)", "S1": "1 B at 1.85 Å and 5 Sr at 2.98 to 3.64 Å", "S2": "1 B at 1.80 Å and 3 Sr (1 at 2.95, 1 at 3.07 and 1 at 3.15 Å)"}, "shortest_distances_of_other_pairs_Å": {"Sr–B": 3.08}, "lowest_mixture_of_other_formulas": [{"formula": "SrB2S4", "space_group": "P2_1/c", "share_of_atoms": 0.636, "formation_energy_eV_per_atom": -1.101, "structure_is_from": "the Materials Project"}, {"formula": "SrS", "space_group": "Fm-3m", "share_of_atoms": 0.364, "formation_energy_eV_per_atom": -2.464, "structure_is_from": "the Materials Project"}], "energy_above_that_mixture_meV_per_atom": 68}, "measured": ["Measured on Sr3B2S6 (C2/c): volume 23.05 Å³/atom (diffraction)."], "structure": {"cell": {"a": 7.123, "b": 6.491, "c": 11.605, "beta": 100.73}, "sites": [["Sr", "2a", 0, 0, 0], ["Sr", "4i", 0.1759, 0, 0.3513], ["B", "4i", 0.2511, 0, 0.761], ["S", "4i", 0.3053, 0, 0.6111], ["S", "8j", 0.1969, 0.2382, 0.8274]], "relaxed_in": "r²SCAN", "before_relaxation": {"source": "a calculated one from the Alexandria database", "space_group": "C2/m", "cell": {"a": 7.211, "b": 6.504, "c": 11.629, "beta": 100.39}, "sites": [["Sr", "2a", 0, 0, 0], ["Sr", "4i", 0.1723, 0, 0.351], ["B", "4i", 0.2487, 0, 0.76], ["S", "4i", 0.303, 0, 0.6104], ["S", "8j", 0.1961, 0.2386, 0.827]]}}, "notes_on_the_results": {"notes": ["Through its 8 S, Sr1 shares faces with 2 Sr, edges with 4 Sr and 2 B, and corners with 8 Sr and 4 B. Through its 9 S, Sr2 shares faces with 5 Sr and 1 B, edges with 4 Sr and 2 B, and corners with 8 Sr and 2 B. Through its 3 S, B shares a face with 1 Sr, edges with 3 Sr, and corners with 4 Sr.", "The formation energy is relative to fcc Sr (ferromagnetic in r²SCAN, unlike the real metal; the moments lower that metal by about 8 meV per Sr atom), α-rhombohedral B and orthorhombic S₈.", "The crystal lies 85 meV per atom above another structure of this formula, a measured one (COD 1510829) in space group C2/c. That structure has a formation energy of −1.614 eV per atom and 23.4 Å³ per atom, and is listed with 22 atoms in its primitive cell. On its own mesh of k-points, that structure's gap is 2.7 eV in r²SCAN.", "No moments survive from a start with parallel spins.", "The band gap is indirect, from the zone-boundary point k = (1, 0, −0.5) to a point near k = (0.22, 0, −0.44). The least direct gap lies at the zone-boundary point k = (1, 0, 0). Here k is in the reciprocal axes of the conventional cell."]}, "run_times": {"relaxation_and_ground_state": ["The learned potential PET-MAD, first guess at the structure, which DFT may not use (11 atoms): 15 s on 4 vCPUs (AMD EPYC).", "r²SCAN single point, 2 runs (11 atoms): 8 s (36 k-points, spin-polarised) and 11 s (180 k-points) on 4 vCPUs (AMD EPYC).", "r²SCAN relaxation (11 atoms, 36 k-points, 7 steps): 11 s on 4 vCPUs (AMD EPYC).", "r²SCAN single point with band energies (11 atoms, 36 k-points, bands at 106 k-points): 10 s on 16 vCPUs (AMD EPYC).", "r²SCAN single point with band energies, 3 runs (11 atoms, 36 k-points): from 9 s to 10 s (both of those: bands at 15 k-points) on 4 vCPUs (AMD EPYC), summing to 29 s.", "Together these used 7.6 vCPU-minutes."]}}